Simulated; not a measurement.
{"material": "amorphous BaO on SiGe₃", "family": "amorphous insulators on silicon, germanium and other cubic channels", "design": {"channel": "SiGe3", "host": "Ba", "guest": null, "share": 0.2, "nitrogen": 0}, "what": "one periodic stack of amorphous BaO and SiGe₃(001), with two interfaces", "formula": "Ba53Ge64O69Si24", "method": "A stack is periodic, with two abrupt interfaces on SiGe₃(001), and has no native oxide, interlayer, hydrogen or fixed charge. The insulator has just enough extra anions to take the electrons of the faces' cut bonds. The channel is an unstrained, ordered cell of eight atoms, and not a random alloy. The insulator was melted and quenched between the faces by the learned potential PET-MAD, with every mass set to 25 u, under restraints that keep the channel whole, its back bonds free of anions, the anions apart and the film unpolarised. Then r²SCAN relaxed it for up to about eight steps at one k-point, with the channel's inner planes held, and lined up the two sides by the potentials at their atoms. The insulator's edges are medians over 6 cells of the glass alone, which PET-MAD quenched and r²SCAN relaxed. They are from PBE0 with 1/ε∞ of exact exchange, in one snapshot of PET-MAD's zero-point and 300 K vibrations. The channel's edges are HSE06's at r²SCAN's lattice, with the valence edge raised as spin–orbit coupling raises r²SCAN's. The code is our DFT code, but for the channel's lattice and spin–orbit shift and the glass's ε∞, which are VASP's.", "check_against_measurements": {"summary": "This method failed its check, against internal photoemission from one group on 12 channels and photoemission from seven groups on silicon. Between channels, a change in the insulator's conduction edge over the channel's valence edge was 0.68 eV off (root mean square), where 0.5 was allowed and predicting no change gives 0.70. A change of insulator was 0.69 eV off for electrons, against 0.64, and 0.87 for holes, against 0.92. Without silica, both were about twice as far off as predicting no change. Against internal photoemission, the conduction edges of insulators other than silica lay 0.5 eV too low on silicon, on average, and 0.5 eV too high on germanium. Barriers for holes were 0.7 eV too high on average, and Al₂O₃'s and HfO₂'s on silicon 0.9 to 2.3 eV too high. Nine of the alloy channels weren't compared, SiGe among them. The channel's gap, which the barrier for electrons subtracts, is unchecked, as are the density, the permittivity and the bonds.", "properties": {}}, "caveats": ["The potential feels no long-range field, and it sets where the ions near the interface end up, and so the interface's dipole. Melting eight pairs again in r²SCAN moved their mean barriers by up to 0.7 eV, and the standard errors leave that out.", "A stack has a gap if r²SCAN gives it over 0.3 eV at its one k-point. The others are averaged in, and the mean is unsound if they are the majority.", "By our own rule, a cell is partly crystallised if its cations' strongest Bragg peak is over half a perfect crystal's. Glassy ones have 0.15 to 0.4 of it, and some lie between.", "The hybrid's gaps of these glasses can miss those of real films by about 2 eV either way. Silica's is 9.9 eV against a measured 8.9 (Afanas'ev and Stesmans, 2000)."], "this_stack": {"electron_barrier_ev": 1.198, "hole_barrier_ev": 1.681, "r2scan_gap_at_one_k_point_ev": 1.261}, "mean_of_all_stacks": {"electron_barrier_ev": 1.298, "hole_barrier_ev": 1.581, "percent_with_a_gap": 100.0}, "partly_crystallised": false, "strongest_bragg_peak_of_the_cations": 0.247, "mean_atom_of_the_channel_faces": {"bonds_to_insulator_anions": 2.0, "bonds_to_insulator_cations": 0.0, "bonds_along_the_face": 0.0, "share_with_under_four_bonds": 0.0}, "largest_force_left_ev_angstrom": 0.253, "quench_ps": 13.8, "structure_from_learned_potential": {"lattice_angstrom": [[11.229, 0.0, 0.0], [0.0, 11.229, 0.0], [0.0, 0.0, 38.98]], "sites_fractional": [["Ge", 0.9975, 0.9766, 0.3605], ["Ge", 0.2624, 0.2697, 0.358], ["Ge", 0.0209, 0.5109, 0.358], ["Ge", 0.236, 0.7361, 0.3605], ["Ge", 0.5209, 0.0101, 0.3604], ["Ge", 0.7214, 0.2317, 0.3607], ["Ge", 0.4872, 0.4853, 0.36], ["Ge", 0.7686, 0.7796, 0.3622], ["Ge", 0.3734, 0.1183, 0.3253], ["Ge", 0.3754, 0.6247, 0.3241], ["Ge", 0.8744, 0.1225, 0.3268], ["Ge", 0.868, 0.6237, 0.326], ["Si", 0.1305, 0.3794, 0.3208], ["Si", 0.1303, 0.8729, 0.3229], ["Si", 0.6248, 0.3753, 0.3237], ["Si", 0.6339, 0.8812, 0.3234], ["Si", 0.2495, 0.999, 0.2887], ["Si", 0.2525, 0.5028, 0.2873], ["Si", 0.7535, 0.0025, 0.2884], ["Si", 0.7484, 0.4987, 0.2892], ["Ge", 0.9996, 0.2496, 0.2894], ["Ge", 0.9991, 0.7483, 0.2891], ["Ge", 0.4981, 0.2493, 0.2889], ["Ge", 0.5041, 0.7534, 0.2895], ["Ge", 0.1264, 0.1236, 0.2521], ["Ge", 0.3736, 0.3764, 0.2521], ["Ge", 0.1264, 0.6236, 0.2521], ["Ge", 0.3736, 0.8764, 0.2521], ["Ge", 0.6264, 0.1236, 0.2521], ["Ge", 0.8736, 0.3764, 0.2521], ["Ge", 0.6264, 0.6236, 0.2521], ["Ge", 0.8736, 0.8764, 0.2521], ["Ge", 0.0014, 0.9986, 0.2153], ["Ge", 0.2486, 0.2514, 0.2153], ["Ge", 0.0014, 0.4986, 0.2153], ["Ge", 0.2486, 0.7514, 0.2153], ["Ge", 0.5014, 0.9986, 0.2153], ["Ge", 0.7486, 0.2514, 0.2153], ["Ge", 0.5014, 0.4986, 0.2153], ["Ge", 0.7486, 0.7514, 0.2153], ["Ge", 0.3736, 0.1236, 0.1792], ["Ge", 0.3736, 0.6236, 0.1792], ["Ge", 0.8736, 0.1236, 0.1792], ["Ge", 0.8736, 0.6236, 0.1792], ["Si", 0.1264, 0.3764, 0.1792], ["Si", 0.1264, 0.8764, 0.1792], ["Si", 0.6264, 0.3764, 0.1792], ["Si", 0.6264, 0.8764, 0.1792], ["Si", 0.2486, 0.9986, 0.144], ["Si", 0.2486, 0.4986, 0.144], ["Si", 0.7486, 0.9986, 0.144], ["Si", 0.7486, 0.4986, 0.144], ["Ge", 0.0014, 0.2514, 0.144], ["Ge", 0.0014, 0.7514, 0.144], ["Ge", 0.5014, 0.2514, 0.144], ["Ge", 0.5014, 0.7514, 0.144], ["Ge", 0.1264, 0.1236, 0.108], ["Ge", 0.3736, 0.3764, 0.108], ["Ge", 0.1264, 0.6236, 0.108], ["Ge", 0.3736, 0.8764, 0.108], ["Ge", 0.6264, 0.1236, 0.108], ["Ge", 0.8736, 0.3764, 0.108], ["Ge", 0.6264, 0.6236, 0.108], ["Ge", 0.8736, 0.8764, 0.108], ["Ge", 0.0012, 0.9987, 0.07], ["Ge", 0.2499, 0.2508, 0.07], ["Ge", 0.9968, 0.504, 0.071], ["Ge", 0.252, 0.7496, 0.0705], ["Ge", 0.4957, 0.0042, 0.0712], ["Ge", 0.7487, 0.2505, 0.0712], ["Ge", 0.5016, 0.4997, 0.0692], ["Ge", 0.7466, 0.7527, 0.0698], ["Ge", 0.3727, 0.1247, 0.0321], ["Ge", 0.3784, 0.6281, 0.0319], ["Ge", 0.8682, 0.1208, 0.0343], ["Ge", 0.868, 0.6246, 0.0327], ["Si", 0.1282, 0.384, 0.0366], ["Si", 0.131, 0.8764, 0.0347], ["Si", 0.6305, 0.3753, 0.0341], ["Si", 0.621, 0.8839, 0.0362], ["Si", 0.2667, 0.978, 0.9983], ["Si", 0.23, 0.5204, 0.0002], ["Si", 0.7233, 0.0141, 0.9999], ["Si", 0.766, 0.4779, 0.9979], ["Ge", 0.9833, 0.273, 0.0036], ["Ge", 0.0188, 0.7364, 0.9991], ["Ge", 0.5237, 0.2355, 0.997], ["Ge", 0.4887, 0.7829, 0.9961], ["Ba", 0.4928, 0.5327, 0.9401], ["Ba", 0.3011, 0.8621, 0.6055], ["O", 0.9825, 0.5499, 0.5491], ["Ba", 0.0375, 0.8326, 0.674], ["Ba", 0.7782, 0.7184, 0.927], ["Ba", 0.6445, 0.9158, 0.5739], ["O", 0.0361, 0.86, 0.7918], ["O", 0.8252, 0.9358, 0.6131], ["O", 0.2601, 0.9225, 0.6705], ["Ba", 0.7017, 0.275, 0.4861], ["O", 0.0821, 0.9915, 0.8855], ["Ba", 0.6147, 0.0062, 0.9196], ["O", 0.6581, 0.0771, 0.5259], ["O", 0.8739, 0.3838, 0.9887], ["O", 0.0616, 0.0105, 0.4007], ["O", 0.5609, 0.4358, 0.7651], ["O", 0.2181, 0.8867, 0.4746], ["O", 0.1297, 0.6203, 0.9897], ["Ba", 0.7646, 0.5119, 0.4129], ["O", 0.3967, 0.0858, 0.8883], ["Ba", 0.8377, 0.4938, 0.5984], ["O", 0.1609, 0.3418, 0.7244], ["O", 0.5417, 0.7551, 0.9543], ["Ba", 0.9574, 0.786, 0.5756], ["O", 0.3279, 0.1492, 0.4863], ["O", 0.2062, 0.5026, 0.4813], ["O", 0.1121, 0.9685, 0.573], ["O", 0.5166, 0.537, 0.4015], ["O", 0.0832, 0.2506, 0.6368], ["Ba", 0.0097, 0.464, 0.8391], ["O", 0.2736, 0.7612, 0.4035], ["O", 0.2838, 0.6632, 0.5686], ["O", 0.2037, 0.0298, 0.9645], ["O", 0.8073, 0.4671, 0.4719], ["O", 0.014, 0.0444, 0.7076], ["Ba", 0.3081, 0.373, 0.7693], ["O", 0.1198, 0.629, 0.3722], ["O", 0.7156, 0.6819, 0.5815], ["Ba", 0.8775, 0.3497, 0.9196], ["O", 0.5094, 0.5105, 0.8749], ["Ba", 0.1715, 0.7004, 0.5136], ["O", 0.2893, 0.1373, 0.7914], ["Ba", 0.4876, 0.5771, 0.5864], ["Ba", 0.1039, 0.0558, 0.5108], ["O", 0.627, 0.413, 0.5353], ["O", 0.9636, 0.249, 0.8223], ["Ba", 0.5018, 0.7545, 0.4298], ["O", 0.1159, 0.3505, 0.8927], ["Ba", 0.8525, 0.2185, 0.6739], ["Ba", 0.6436, 0.7999, 0.8184], ["O", 0.9399, 0.8245, 0.4978], ["Ba", 0.3427, 0.6359, 0.8374], ["Ba", 0.9582, 0.3004, 0.7573], ["Ba", 0.9769, 0.224, 0.4186], ["O", 0.894, 0.867, 0.3769], ["O", 0.5969, 0.8075, 0.4898], ["Ba", 0.6662, 0.453, 0.8198], ["O", 0.7148, 0.5192, 0.9613], ["O", 0.2038, 0.2497, 0.3993], ["O", 0.3673, 0.8841, 0.9833], ["O", 0.4701, 0.9517, 0.3988], ["Ba", 0.5907, 0.243, 0.5763], ["O", 0.7751, 0.2742, 0.6108], ["O", 0.8619, 0.5166, 0.7826], ["Ba", 0.7418, 0.5499, 0.7285], ["Ba", 0.7353, 0.6217, 0.5143], ["O", 0.7315, 0.8765, 0.8744], ["Ba", 0.148, 0.171, 0.8503], ["Ba", 0.0817, 0.4846, 0.6777], ["O", 0.0244, 0.23, 0.9619], ["O", 0.7727, 0.9445, 0.9668], ["Ba", 0.533, 0.2826, 0.887], ["O", 0.6278, 0.1142, 0.9853], ["O", 0.7681, 0.2878, 0.4], ["Ba", 0.0522, 0.8065, 0.4363], ["Ba", 0.3731, 0.7598, 0.694], ["O", 0.7123, 0.7398, 0.402], ["Ba", 0.0473, 0.6499, 0.7625], ["Ba", 0.2873, 0.047, 0.4282], ["Ba", 0.4575, 0.0479, 0.8257], ["O", 0.9082, 0.5778, 0.8906], ["O", 0.9962, 0.4543, 0.3994], ["Ba", 0.2584, 0.1789, 0.594], ["O", 0.9194, 0.1745, 0.4794], ["O", 0.4833, 0.2877, 0.9562], ["Ba", 0.5941, 0.2031, 0.7604], ["O", 0.6139, 0.2393, 0.8257], ["O", 0.3763, 0.3688, 0.5835], ["Ba", 0.7269, 0.7681, 0.6485], ["O", 0.6197, 0.1223, 0.3758], ["Ba", 0.9811, 0.0099, 0.9436], ["O", 0.7354, 0.1892, 0.8998], ["O", 0.9901, 0.643, 0.6283], ["Ba", 0.7715, 0.9519, 0.4791], ["O", 0.9892, 0.7736, 0.9559], ["O", 0.8831, 0.4251, 0.6969], ["Ba", 0.1111, 0.5787, 0.9207], ["Ba", 0.2446, 0.4896, 0.4196], ["Ba", 0.8576, 0.9571, 0.7482], ["Ba", 0.3379, 0.3464, 0.5147], ["Ba", 0.1575, 0.4842, 0.5871], ["O", 0.1968, 0.7202, 0.8787], ["Ba", 0.4363, 0.9751, 0.5121], ["O", 0.4927, 0.7282, 0.6399], ["O", 0.4088, 0.8326, 0.8076], ["Ba", 0.187, 0.1472, 0.6881], ["Ba", 0.7974, 0.1076, 0.8409], ["Ba", 0.2236, 0.9369, 0.7695], ["Ba", 0.2821, 0.9033, 0.9102], ["Ba", 0.0021, 0.8143, 0.8553], ["O", 0.1375, 0.2726, 0.546], ["O", 0.1653, 0.6841, 0.7078], ["O", 0.4335, 0.0157, 0.5773], ["O", 0.1877, 0.5255, 0.8014], ["Ba", 0.9444, 0.1328, 0.5927], ["O", 0.2777, 0.4682, 0.9644], ["O", 0.7802, 0.1804, 0.7346], ["O", 0.8263, 0.7678, 0.7102], ["Ba", 0.2436, 0.2511, 0.9404], ["O", 0.6742, 0.9863, 0.794], ["O", 0.376, 0.3752, 0.3707], ["Ba", 0.006, 0.3994, 0.5012]]}, "structure_after_r2scan": {"lattice_angstrom": [[11.229, 0.0, 0.0], [0.0, 11.229, 0.0], [0.0, 0.0, 38.98]], "sites_fractional": [["Ge", 0.9965, 0.9776, 0.3588], ["Ge", 0.2639, 0.2739, 0.3566], ["Ge", 0.0198, 0.5154, 0.3572], ["Ge", 0.2353, 0.7359, 0.3585], ["Ge", 0.5219, 0.0126, 0.3603], ["Ge", 0.7211, 0.2349, 0.3601], ["Ge", 0.4877, 0.484, 0.3594], ["Ge", 0.7679, 0.7822, 0.3619], ["Ge", 0.3717, 0.1181, 0.3253], ["Ge", 0.3762, 0.6234, 0.3235], ["Ge", 0.8745, 0.125, 0.3266], ["Ge", 0.866, 0.6251, 0.3257], ["Si", 0.1308, 0.3834, 0.3205], ["Si", 0.1297, 0.8739, 0.3219], ["Si", 0.6252, 0.3763, 0.3231], ["Si", 0.6335, 0.8833, 0.3233], ["Si", 0.2496, 0.9992, 0.2879], ["Si", 0.2532, 0.5036, 0.2865], ["Si", 0.7539, 0.0034, 0.288], ["Si", 0.7484, 0.499, 0.2885], ["Ge", 0.0009, 0.2513, 0.289], ["Ge", 0.9986, 0.7481, 0.2886], ["Ge", 0.4978, 0.2491, 0.2887], ["Ge", 0.505, 0.7539, 0.2891], ["Ge", 0.1264, 0.1236, 0.2521], ["Ge", 0.3736, 0.3764, 0.2521], ["Ge", 0.1264, 0.6236, 0.2521], ["Ge", 0.3736, 0.8764, 0.2521], ["Ge", 0.6264, 0.1236, 0.2521], ["Ge", 0.8736, 0.3764, 0.2521], ["Ge", 0.6264, 0.6236, 0.2521], ["Ge", 0.8736, 0.8764, 0.2521], ["Ge", 0.0014, 0.9986, 0.2153], ["Ge", 0.2486, 0.2514, 0.2153], ["Ge", 0.0014, 0.4986, 0.2153], ["Ge", 0.2486, 0.7514, 0.2153], ["Ge", 0.5014, 0.9986, 0.2153], ["Ge", 0.7486, 0.2514, 0.2153], ["Ge", 0.5014, 0.4986, 0.2153], ["Ge", 0.7486, 0.7514, 0.2153], ["Ge", 0.3736, 0.1236, 0.1792], ["Ge", 0.3736, 0.6236, 0.1792], ["Ge", 0.8736, 0.1236, 0.1792], ["Ge", 0.8736, 0.6236, 0.1792], ["Si", 0.1264, 0.3764, 0.1792], ["Si", 0.1264, 0.8764, 0.1792], ["Si", 0.6264, 0.3764, 0.1792], ["Si", 0.6264, 0.8764, 0.1792], ["Si", 0.2486, 0.9986, 0.144], ["Si", 0.2486, 0.4986, 0.144], ["Si", 0.7486, 0.9986, 0.144], ["Si", 0.7486, 0.4986, 0.144], ["Ge", 0.0014, 0.2514, 0.144], ["Ge", 0.0014, 0.7514, 0.144], ["Ge", 0.5014, 0.2514, 0.144], ["Ge", 0.5014, 0.7514, 0.144], ["Ge", 0.1264, 0.1236, 0.108], ["Ge", 0.3736, 0.3764, 0.108], ["Ge", 0.1264, 0.6236, 0.108], ["Ge", 0.3736, 0.8764, 0.108], ["Ge", 0.6264, 0.1236, 0.108], ["Ge", 0.8736, 0.3764, 0.108], ["Ge", 0.6264, 0.6236, 0.108], ["Ge", 0.8736, 0.8764, 0.108], ["Ge", 0.0018, 0.9977, 0.0706], ["Ge", 0.2501, 0.25, 0.0706], ["Ge", 0.9962, 0.5039, 0.0712], ["Ge", 0.2526, 0.7482, 0.071], ["Ge", 0.4952, 0.0036, 0.0716], ["Ge", 0.7494, 0.2491, 0.0718], ["Ge", 0.5017, 0.4986, 0.0698], ["Ge", 0.7472, 0.7515, 0.0704], ["Ge", 0.3703, 0.1228, 0.0323], ["Ge", 0.3767, 0.6242, 0.0324], ["Ge", 0.8685, 0.1186, 0.035], ["Ge", 0.867, 0.624, 0.0325], ["Si", 0.1266, 0.381, 0.0375], ["Si", 0.1307, 0.8748, 0.0356], ["Si", 0.6286, 0.3717, 0.0352], ["Si", 0.6204, 0.8811, 0.0372], ["Si", 0.2646, 0.9749, 0.9986], ["Si", 0.2266, 0.5164, 0.001], ["Si", 0.722, 0.0124, 0.0012], ["Si", 0.7648, 0.4719, 0.9993], ["Ge", 0.9839, 0.2694, 0.0043], ["Ge", 0.0206, 0.7358, 0.9996], ["Ge", 0.5222, 0.2323, 0.9978], ["Ge", 0.4871, 0.7794, 0.9975], ["Ba", 0.4868, 0.5235, 0.9404], ["Ba", 0.2959, 0.8547, 0.6014], ["O", 0.9762, 0.5608, 0.5444], ["Ba", 0.0174, 0.788, 0.6687], ["Ba", 0.7809, 0.7105, 0.9305], ["Ba", 0.6315, 0.9002, 0.5597], ["O", 0.0057, 0.8415, 0.7917], ["O", 0.8036, 0.932, 0.6], ["O", 0.2327, 0.8973, 0.6655], ["Ba", 0.6888, 0.2641, 0.4759], ["O", 0.0863, 0.9909, 0.8845], ["Ba", 0.6197, 0.9915, 0.9193], ["O", 0.6486, 0.0775, 0.5166], ["O", 0.8742, 0.3802, 0.9904], ["O", 0.0631, 0.0137, 0.3984], ["O", 0.5429, 0.4106, 0.7606], ["O", 0.23, 0.8918, 0.4706], ["O", 0.1274, 0.6169, 0.9906], ["Ba", 0.7646, 0.5179, 0.4119], ["O", 0.4067, 0.0723, 0.8882], ["Ba", 0.8393, 0.501, 0.5961], ["O", 0.1668, 0.3062, 0.7191], ["O", 0.5404, 0.7467, 0.9564], ["Ba", 0.9496, 0.7948, 0.5665], ["O", 0.3161, 0.1621, 0.4829], ["O", 0.2001, 0.5128, 0.4781], ["O", 0.1077, 0.9618, 0.5671], ["O", 0.519, 0.5398, 0.4002], ["O", 0.0417, 0.2206, 0.6366], ["Ba", 0.9822, 0.4528, 0.8366], ["O", 0.2769, 0.7653, 0.4007], ["O", 0.2883, 0.6578, 0.5642], ["O", 0.2005, 0.025, 0.9648], ["O", 0.7973, 0.4621, 0.471], ["O", 0.0285, 0.0374, 0.725], ["Ba", 0.2965, 0.3521, 0.7678], ["O", 0.1162, 0.6348, 0.3717], ["O", 0.6912, 0.6617, 0.5809], ["Ba", 0.8744, 0.343, 0.9201], ["O", 0.4885, 0.4877, 0.8764], ["Ba", 0.1767, 0.708, 0.5105], ["O", 0.2814, 0.1273, 0.7926], ["Ba", 0.474, 0.5599, 0.5891], ["Ba", 0.091, 0.0548, 0.5053], ["O", 0.5732, 0.4002, 0.5225], ["O", 0.9594, 0.2373, 0.8175], ["Ba", 0.497, 0.7557, 0.429], ["O", 0.1024, 0.3444, 0.8928], ["Ba", 0.8231, 0.2307, 0.6675], ["Ba", 0.6679, 0.7772, 0.8224], ["O", 0.9556, 0.8499, 0.4948], ["Ba", 0.3304, 0.6153, 0.8394], ["Ba", 0.9616, 0.2483, 0.7505], ["Ba", 0.9744, 0.2255, 0.4155], ["O", 0.8948, 0.868, 0.376], ["O", 0.5972, 0.8011, 0.4901], ["Ba", 0.6309, 0.4478, 0.8168], ["O", 0.7099, 0.5106, 0.963], ["O", 0.2006, 0.255, 0.3973], ["O", 0.3669, 0.8811, 0.985], ["O", 0.476, 0.9558, 0.3994], ["Ba", 0.5726, 0.232, 0.5687], ["O", 0.7542, 0.2863, 0.6049], ["O", 0.8146, 0.5555, 0.7879], ["Ba", 0.7269, 0.5413, 0.728], ["Ba", 0.6927, 0.5962, 0.513], ["O", 0.7558, 0.8664, 0.879], ["Ba", 0.1453, 0.172, 0.8485], ["Ba", 0.0813, 0.4566, 0.6772], ["O", 0.0247, 0.2259, 0.9629], ["O", 0.7736, 0.9413, 0.9689], ["Ba", 0.5348, 0.2643, 0.8867], ["O", 0.6266, 0.1119, 0.9866], ["O", 0.7637, 0.2924, 0.3997], ["Ba", 0.0617, 0.8093, 0.4332], ["Ba", 0.3467, 0.742, 0.6922], ["O", 0.7116, 0.7459, 0.4021], ["Ba", 0.0265, 0.6344, 0.7631], ["Ba", 0.2877, 0.0565, 0.4245], ["Ba", 0.4515, 0.0188, 0.824], ["O", 0.9002, 0.5651, 0.8931], ["O", 0.9928, 0.459, 0.3985], ["Ba", 0.2335, 0.1682, 0.5881], ["O", 0.9077, 0.1667, 0.4736], ["O", 0.4795, 0.2838, 0.9574], ["Ba", 0.5884, 0.1821, 0.7599], ["O", 0.6117, 0.2271, 0.8251], ["O", 0.3611, 0.3535, 0.5805], ["Ba", 0.6869, 0.7836, 0.6417], ["O", 0.6176, 0.1277, 0.3752], ["Ba", 0.9744, 0.0098, 0.9406], ["O", 0.7429, 0.1722, 0.9004], ["O", 0.0123, 0.6201, 0.6246], ["Ba", 0.7713, 0.9471, 0.4724], ["O", 0.991, 0.774, 0.9569], ["O", 0.8842, 0.4112, 0.7021], ["Ba", 0.1045, 0.5674, 0.9205], ["Ba", 0.2409, 0.4896, 0.4174], ["Ba", 0.8282, 0.9321, 0.7433], ["Ba", 0.3413, 0.3603, 0.5121], ["Ba", 0.1477, 0.4905, 0.583], ["O", 0.1895, 0.7119, 0.8801], ["Ba", 0.4239, 0.9869, 0.5057], ["O", 0.464, 0.717, 0.6385], ["O", 0.4454, 0.7968, 0.8221], ["Ba", 0.1669, 0.1177, 0.6814], ["Ba", 0.795, 0.0969, 0.8391], ["Ba", 0.1704, 0.9519, 0.7648], ["Ba", 0.2788, 0.8968, 0.9088], ["Ba", 0.9932, 0.8077, 0.8564], ["O", 0.0969, 0.2675, 0.547], ["O", 0.1427, 0.659, 0.7064], ["O", 0.4298, 0.0143, 0.5715], ["O", 0.1637, 0.5058, 0.8001], ["Ba", 0.9216, 0.1375, 0.585], ["O", 0.2728, 0.461, 0.9654], ["O", 0.7632, 0.1477, 0.7262], ["O", 0.7962, 0.7537, 0.6988], ["Ba", 0.2402, 0.2443, 0.939], ["O", 0.6712, 0.9704, 0.7933], ["O", 0.383, 0.3695, 0.3711], ["Ba", 0.9989, 0.4021, 0.4988]]}, "definitions": "The barrier for holes is the channel's valence edge less the insulator's, and that for electrons is the insulator's conduction edge less the channel's. By our own rule, the glass's valence edge passes over one filled level for every 20 anions, which in oxides usually puts it 0.2 to 0.7 eV under the highest, and with nitrogen can put it further. Its conduction edge passes over up to as many empty levels that are spread over fewer than ten atoms.", "run_times": ["r²SCAN and HSE06 on the channel's crystal in our DFT code (8 atoms): 227 s on 16 vCPUs (AMD EPYC).", "melt, quench and vibrations of the glass with PET-MAD, 6 runs (88 atoms): 935 to 1,506 s each on 4 vCPUs (AMD EPYC).", "r²SCAN relaxation of the glass in our DFT code, 6 runs (88 atoms): 201 to 2,735 s each on 16 vCPUs (AMD EPYC, Intel Xeon).", "levels of the glass in our DFT code, once with HSE06 and twice with dielectric-dependent PBE0, 6 runs (88 atoms): 299 to 526 s each on 16 vCPUs (AMD EPYC, Intel Xeon).", "melt and quench of the insulator on the channel with PET-MAD, 10 runs (210 atoms): 761 to 1,339 s each on 16 vCPUs (AMD EPYC, Intel Xeon).", "r²SCAN relaxation of the stack in our DFT code, 10 runs (210 atoms): 324 to 861 s each on 16 vCPUs (AMD EPYC, Intel Xeon)."]}